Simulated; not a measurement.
{"formula": "V2W2Mo3", "space_group": "C2/m", "property": "relaxed structure and formation energy", "method": {"name": "r²SCAN", "program": "dft", "known_error": "On alloys and other crystals with few anions or none in our tests, it missed measured formation enthalpies by 0.05 eV per atom and volumes by 1.5% on average. Its competing phases and elements may have used any of our builds. Put on one zero, their energies agreed within 0.13 meV per atom in nine of ten, but about one magnetic run in fifty ended in another state."}, "notes": ["A learned potential took the relaxation's first steps, and DFT finished it. No distortion of lower symmetry was looked for, except any that an order of spins or orbitals brings, so the crystal may be unstable against one.", "The values with spin–orbit coupling rest on a further run, with no atom moved. All the others leave it out.", "The hull is built from a list of measured and predicted phases of these elements, in the same method. Most of those were relaxed by a learned potential and then loosely by DFT, which in a few left the potential's cell as it was.", "In our tests the cohesive energies of 22 transition metals missed by 0.4 eV per atom on average, and a compound carries its elements' errors in proportion.", "The states at the Fermi level are averaged over about 0.1 eV.", "A label such as Mo1 counts that element's sites, in the structure's order.", "The formation energy is relative to bcc V, bcc W and bcc Mo.", "Our list of phases has no other structure of this formula, so none was compared."], "structure": {"cell": {"a": 9.312, "b": 4.404, "c": 5.15, "beta": 95.69}, "sites": [["V", "4i", 0.2844, 0, 0.1439], ["W", "4i", 0.4271, 0, 0.7165], ["Mo", "2a", 0, 0, 0], ["Mo", "4i", 0.1442, 0, 0.5754]], "relaxed_in": "r²SCAN", "before_relaxation": {"source": "a calculated one from the Alexandria database", "space_group": "C2/m", "cell": {"a": 9.392, "b": 4.415, "c": 5.179, "beta": 95.64}, "sites": [["V", "4i", 0.2844, 0, 0.144], ["W", "4i", 0.4272, 0, 0.7164], ["Mo", "2a", 0, 0, 0], ["Mo", "4i", 0.1444, 0, 0.5754]]}}, "values": {"formation_energy_eV_per_atom": -0.102, "energy_above_hull_meV_per_atom": 12, "cohesive_energy_eV_per_atom": 6.13, "band_gap_eV": 0.0, "states_at_fermi_level_per_eV_per_atom": 0.49, "unenhanced_sommerfeld_coefficient_mJ_per_K2_per_mol_of_atoms": 1.15, "density_g_per_cm3": 11.97, "volume_Å3_per_atom": 15.01, "magnetic_order": "none", "formation_energy_with_spin_orbit_eV_per_atom": -0.094, "band_gap_with_spin_orbit_eV": 0.0, "states_at_fermi_level_with_spin_orbit_per_eV_per_atom": 0.49, "dimensions_of_bonding": 3, "is_polar": false, "nearest_neighbours_Å": {"W–Mo": 2.66, "Mo–Mo": 2.68, "V–Mo": 2.68}, "neighbours": {"V": "7 Mo (4 at 2.68 to 2.69 and 3 at 3.09 to 3.12 Å), 5 W (2 at 2.68 to 2.71 and 3 at 3.09 to 3.11 Å) and 2 V at 2.70 Å", "W": "7 Mo (5 at 2.66 to 2.71 and 2 at 3.12 Å), 5 V (2 at 2.68 to 2.71 and 3 at 3.09 to 3.11 Å) and 2 W at 2.72 and 3.10 Å", "Mo1": "4 Mo (2 at 2.68 and 2 at 3.13 Å), 6 V (2 at 2.68 and 4 at 3.12 Å) and 4 W at 2.69 Å", "Mo2": "5 W (1 at 2.66, 2 at 2.71 and 2 at 3.12 Å), 5 Mo (2 at 2.68 to 2.72 and 3 at 3.10 to 3.13 Å) and 4 V (2 at 2.68, 1 at 2.69 and 1 at 3.09 Å)"}, "lowest_mixture_of_other_formulas": [{"formula": "VMo2", "space_group": "I4/mmm", "share_of_atoms": 0.536, "formation_energy_eV_per_atom": -0.131, "structure_is_from": "Alexandria"}, {"formula": "V2W7", "space_group": "P-3m1", "share_of_atoms": 0.321, "formation_energy_eV_per_atom": -0.087, "structure_is_by_analogy": true}, {"formula": "VWMo2", "space_group": "Fm-3m", "share_of_atoms": 0.143, "formation_energy_eV_per_atom": -0.111, "structure_is_from": "OQMD"}], "energy_above_that_mixture_meV_per_atom": 12}, "notes_on_the_results": {"notes": ["The relaxed crystal is itself among the listed phases, one from Alexandria.", "No lower state came from starting with parallel or opposed spins."]}, "run_times": {"relaxation_and_ground_state": ["The learned potential PET-OMat, first guess at the structure, which DFT may not use (7 atoms): 9 s on 4 vCPUs (AMD EPYC).", "r²SCAN single point, 6 runs (7 atoms): from 9 s (320 k-points, light settings) to 26 s (320 k-points, spin-polarised, light settings) on 4 vCPUs (AMD EPYC), summing to 1.8 min.", "r²SCAN single point, 5 runs: from 13 s (7 atoms, 972 k-points) to 20 s (14 atoms, 160 k-points, spin-polarised, light settings) on 16 vCPUs (AMD EPYC), summing to 75 s.", "r²SCAN relaxation, 2 runs (7 atoms): 12 s (384 k-points, 5 steps) and 25 s (972 k-points, 7 steps) on 16 vCPUs (AMD EPYC).", "r²SCAN single point with band energies (7 atoms, 486 k-points, bands at 578 k-points): 13 s on 16 vCPUs (AMD EPYC).", "r²SCAN single point with density of states (7 atoms, 192 k-points, 1,536-point k-mesh for the density of states): 8 s on 16 vCPUs (AMD EPYC).", "r²SCAN+SOC single point with density of states (7 atoms, 192 k-points, 1,536-point k-mesh for the density of states): 27 s on 16 vCPUs (AMD EPYC).", "Together these used 50 vCPU-minutes."]}}